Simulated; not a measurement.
{"formula": "Sr3(BO3)As", "space_group": "P6_3/mmc", "property": "Seebeck coefficient against doping and temperature", "of": {"carriers": "holes"}, "method": {"name": "Boltzmann equation at a constant relaxation time, on HSE06's bands with spin–orbit coupling, as our own script fitted them to its levels and r²SCAN's", "program": "The DFT code and BoltzTraP2 26.3.1", "known_error": "In our only tests with gaps over 1 eV in r²SCAN, on three oxides and TiCoSb, whose gaps reach 2.2 eV, it fell short of all 14 measured coefficients, typically by a third. Our checks add no k-points between the lines that a note describes, so a value can occasionally be off by several times what they show, above all where many bands cross near an edge, as in a supercell."}, "notes": ["Each mass is that of one parabolic band with as many holes and the same conductivity or Seebeck coefficient.", "While one sign of carrier conducts, the coefficient depends on how the relaxation time changes with energy, and not on its length. The second set of values has scattering in proportion to the density of states, which in doped crystals missed measurements by more, nearly always falling short, and sometimes had the wrong sign.", "Doping only moves the Fermi level in the static crystal's bands, which is crude at 10²¹ per cm³. Phonon drag and polarons are left out, and whether the crystal can be so doped or so heated isn't calculated.", "The remaining notes are on the crystal's structure and ground state.", "The gap in r²SCAN is typically 20 to 30% too narrow, by our tests."], "caution": "Some of these results are doubtful; see the notes after them.", "structure": {"cell": {"a": 5.282, "c": 12.999}, "sites": [["Sr", "2b", 0, 0, 0.25], ["Sr", "4f", "1/3", "2/3", 0.6037], ["B", "2c", "1/3", "2/3", 0.25], ["As", "2a", 0, 0, 0], ["O", "6h", 0.4841, 0.9682, 0.25]], "relaxed_in": "r²SCAN", "starting_structure": "a calculated one, made by putting other elements into a structure from the Materials Project or the Crystallography Open Database and relaxing it with the learned potential PET-OMat"}, "values": {"net_doping_per_cm3": [1e+18, 1e+19, 1e+20, 1e+21], "seebeck_coefficient_microvolt_per_K": {"300 K": [690, 491, 292, 93], "600 K": [741, 543, 344, 147], "900 K": [783, 585, 387, 192]}, "seebeck_coefficient_with_scattering_by_density_of_states_microvolt_per_K": {"300 K": [684, 486, 288, 81], "600 K": [722, 523, 324, 118], "900 K": [755, 557, 358, 159]}, "seebeck_coefficient_by_axis_microvolt_per_K": {"a": {"300 K": [677, 479, 280, 88], "600 K": [794, 596, 400, 230], "900 K": [879, 681, 483, 296]}, "c": {"300 K": [691, 492, 293, 93], "600 K": [737, 539, 340, 140], "900 K": [773, 574, 376, 179]}}, "conductivity_over_relaxation_time_1e18_per_ohm_m_s": {"300 K": [0.025, 0.25, 2.5, 23], "600 K": [0.02, 0.2, 2.0, 17], "900 K": [0.015, 0.15, 1.5, 13]}, "conductivity_over_relaxation_time_by_axis_1e18_per_ohm_m_s": {"a": {"300 K": [0.0023, 0.023, 0.23, 1.9], "600 K": [0.002, 0.02, 0.2, 1.9], "900 K": [0.0022, 0.022, 0.22, 2.3]}, "c": {"300 K": [0.07, 0.7, 6.9, 64], "600 K": [0.055, 0.55, 5.5, 48], "900 K": [0.041, 0.41, 4.0, 36]}}, "fermi_level_below_the_valence_band_top_eV": {"300 K": [-0.15, -0.09, -0.03, 0.06], "600 K": [-0.35, -0.23, -0.11, 0.03], "900 K": [-0.57, -0.39, -0.21, -0.02]}, "conductivity_mass_in_electron_masses": {"300 K": [1.1, 1.1, 1.1, 1.2], "600 K": [1.4, 1.4, 1.4, 1.6], "900 K": [1.9, 1.9, 1.9, 2.1]}, "seebeck_mass_in_electron_masses": {"300 K": [4.6, 4.6, 4.5, 3.3], "600 K": [3.4, 3.4, 3.4, 3.0], "900 K": [3.1, 3.1, 3.1, 3.0]}, "highest_power_factor_over_relaxation_time_1e10_W_per_m_K2_s": {"300 K": 28, "600 K": 40, "900 K": 50}, "doping_at_that_power_factor_per_cm3": {"300 K": 4e+20, "600 K": 6e+20, "900 K": 1e+21}, "seebeck_coefficient_at_that_power_factor_microvolt_per_K": {"300 K": 179, "600 K": 186, "900 K": 192}, "gap_of_these_bands_eV": 2.76}, "ground_state": {"method": "r²SCAN", "program": "dft", "energy_above_hull_meV_per_atom": 0, "magnetic_order": "none"}, "notes_on_the_results": {"notes": ["The bands are r²SCAN's, corrected by a fit to HSE06's own levels at 50 k-points. Near the edges the fit misses a point that is left out of it by about 9 meV, on average.", "The bands have a gap of 2.76 eV, against a gap of 2.47 eV in r²SCAN with spin–orbit coupling.", "The sums count the calculated bands' states within 1.2 eV of the band edges, with BoltzTraP2's limit on the Fermi function's argument (fd._FD_XMAX) set to 60. For the second set, our script finds the mean squared velocity at each energy in bins of 0.005 meV, on up to eight randomly shifted k-meshes.", "BoltzTraP2 interpolated the bands from 462 k-points that symmetry leaves distinct, and misses further points near the edges by about 1 meV. The crystal's lattice planes lie up to 13.0 Å apart, so each k-point near a band edge was put on a line of 12 across the zone, at right angles to those planes. As a check, the sums were repeated with lines of half as many, and with a Fourier series that is smoother from one line to the next, each time with other random shifts. That changes the given tables of Seebeck coefficients and conductivities by 1% or less, with a coefficient's size taken as at least 86 μV/K and at most 500.", "The values without an axis are for grains of all orientations side by side. It can conduct under 5% as well in the plane of a and b as it does at best, so the coefficient there is of little use.", "The highest power factor is sought among the dopings of 10¹⁷ to 10²¹ per cm³ that give the coefficient the carriers' own sign, and leave the Fermi level within 0.5 eV of the gap. At 900 K it is still rising at one of those limits."]}, "run_times": {"this_property": ["r²SCAN+SOC single point with band energies, 6 runs (16 atoms, 50 k-points): from 13 s (bands at 8 k-points) to 54 s (bands at 101 k-points) on 16 vCPUs (AMD EPYC), summing to 2.5 min.", "Gaussian-process model of a hybrid's correction to the bands, 4 runs: 2 s each on 4 vCPUs (AMD EPYC), summing to 8 s.", "HSE06+SOC single point with band energies, 6 runs (16 atoms, 32 k-points, light settings): from 95 s (bands at 6 k-points) to 2.5 min (bands at 9 k-points) on 32 vCPUs (AMD EPYC), summing to 12 min.", "r²SCAN+SOC single point with band energies, 3 runs (16 atoms, 50 k-points, bands at 102 k-points): 90 s to 2.0 min each on 16 vCPUs (Intel Xeon), summing to 5.3 min.", "BoltzTraP2, band interpolation and Boltzmann transport, 3 runs (16 atoms, 12 bands): from 23 s to 26 s (both of those: 462 irreducible k-points) on 4 vCPUs (Intel Xeon), summing to 74 s.", "Together these used 8.5 vCPU-hours."]}}